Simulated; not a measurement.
{"formula": "RbOH·H2O", "space_group": "Cmc2_1", "property": "spin–orbit splittings at the band edges", "method": {"name": "r²SCAN with spin–orbit coupling", "program": "dft", "known_error": "In our tests on 11 semiconductors with no atom heavier than tellurium, r²SCAN's split-off energies were typically 5% under the measured ones (in Carrier and Wei, arXiv:cond-mat/0403409), while its gaps are usually too narrow, and its spin splittings have had only one test against measurement (Sakano et al., arXiv:1205.3005)."}, "notes": ["The bands, and so the gap, were made self-consistent with spin–orbit coupling, with no atom moved.", "Coordinates of k are in the reciprocal axes of the conventional cell.", "The remaining notes are on the crystal's structure and ground state.", "The gap in r²SCAN is typically 20 to 30% too narrow, by our tests."], "structure": {"cell": {"a": 4.225, "b": 10.909, "c": 5.973}, "sites": [["Rb", "4a", 0, 0.1526, 0], ["O", "4a", 0, 0.1592, 0.4905], ["O", "4a", 0, 0.4666, 0.1015], ["H", "4a", 0, 0.4892, 0.2582], ["H", "8b", 0.1914, 0.1088, 0.5355]], "relaxed_in": "r²SCAN", "starting_structure": "a calculated one from the Materials Project"}, "values": {"r²SCAN_gap_without_the_coupling_eV": 5.06, "r²SCAN_gap_with_the_coupling_eV": 5.05, "valence_top_at": "near k = (0.29, 0.96, 0)", "conduction_bottom_at": "Γ", "valence_spin_splitting_meV": 5, "conduction_spin_splitting_meV": 0, "conduction_spin_splitting_coefficient_α_eV_Å": "under 0.05"}, "ground_state": {"method": "r²SCAN", "program": "dft", "energy_above_hull_meV_per_atom": 0, "magnetic_order": "none"}, "notes_on_the_results": {"notes": ["Without the coupling, neither edge is a threefold level that lies clear of the other bands, so no split-off energy is given.", "Spins at the valence edge: the band's two branches lie 5.3 meV apart. The edge is a valley away from the k-points at which time reversal makes them meet, so it has no linear coefficient.", "Spins at the conduction edge: the band's two branches lie within 1 meV of each other. Near Γ they have no splitting that is linear in k, or one with a coefficient under 0.05 eV Å."]}, "run_times": {"this_property": ["r²SCAN+SOC single point with band energies (12 atoms, 80 k-points, with a search for the band edges over many further k-points): 14 s on 16 vCPUs (AMD EPYC)."]}}